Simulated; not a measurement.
{"formula": "Sr2FeMoO6", "space_group": "C2/m", "property": "vacancy", "of": {"defect": "O vacancy", "charge": 0}, "method": {"name": "r²SCAN+U (U = 2.5 eV on Fe and 2.7 eV on Mo) supercell, relaxed in a fixed cell", "program": "dft", "known_error": ""}, "notes": ["An element's sites are numbered in the order in which the structure lists them.", "The remaining notes are on the crystal's structure and ground state.", "The crystal's structure is within 0.1 Å of space group I4/m.", "A real form can lie above another if it is made at high pressure or temperature. DFT can also misrank two forms, as r²SCAN puts rutile above anatase, and hcp Co above bcc.", "r²SCAN+U can choose the wrong magnetic order, or give one to a crystal that really has none.", "With a U, an order of the d orbitals can distort a crystal far more than it really does."], "caution": "The crystal's structure or ground state is in some doubt; see the notes after the results.", "structure": {"cell": {"a": 7.814, "b": 8.009, "c": 5.522, "beta": 134.58}, "sites": [["Sr", "4g", 0, 0.2508, 0], ["Fe", "2c", 0, 0, 0.5], ["Mo", "2d", 0, 0.5, 0.5], ["O", "4h", 0, 0.2521, 0.5], ["O", "4i", 0.2201, 0, 0.4266], ["O", "4i", 0.2874, 0, 0.0046]], "relaxed_in": "r²SCAN+U (U = 2.5 eV on Fe and 2.7 eV on Mo)", "starting_structure": "a measured one from the Crystallography Open Database"}, "values": {"formation_energy_with_its_atom_put_in_its_element_eV": null, "element_as": null, "change_of_net_moment_muB": null}, "ground_state": {"method": "r²SCAN+U", "program": "dft", "energy_above_hull_meV_per_atom": 6, "magnetic_order": "ferrimagnetic"}, "notes_on_the_results": {"notes": ["Its energy isn't settled. The crystal itself has a lower form, into which the defect lets it relax. With the atom put back, the supercell of 80 atoms relaxes to 6 meV per atom under the crystal, or 0.46 eV in all. There O has moved furthest, by 0.06 Å, and to within 0.1 Å the space group is I4/m. In a metal, so small a gain may come from the sampling of k-points. In a supercell of 80 atoms that repeats every 11.0 Å, the calculation gave 4.42 eV for the vacancy on O2, against O₂'s fitted energy. The vacancy is set against the supercell relaxed without it, which lies 0.46 eV under the undistorted crystal. The cell's net moment changed by −2.00 μB. A lone vacancy's energy in this crystal may be very different, so nothing here counts as a value. A learned potential (PET-OMat) finds the crystal itself ready to distort, as DFT does, so DFT started from the undistorted crystal. Other minima weren't looked for, and one may be lower.", "The remaining notes are on the crystal's structure and ground state.", "An atom of Fe has a shortest bond of 2.01 Å, against 1.86 in the starting structure. So it may have ended in a higher spin state than the real crystal's, and then the structure, moments and gap aren't the real one's.", "The crystal's relaxation began in space group I4/mmm with 10 atoms in the primitive cell, and didn't keep that symmetry.", "The crystal lies 6 meV per atom above another structure of this formula, one from our own calculations in space group P2_1/c.", "The gap depends on the magnetic order: on the k-points of the final runs in r²SCAN+U, an order with opposed spins at +10.2 meV per Fe has a gap of about 0.5 eV, where the given order has none.", "The crystal comes out as a metal with its U, which suits insulators: a U favours moments, and an order of charges or orbitals that would open a gap can be missed."]}, "run_times": {"this_property": ["The learned potential PET-OMat, relaxations of a supercell with a vacancy (79 atoms, 3 defect positions): 76 s on 16 vCPUs (AMD EPYC).", "r²SCAN+U relaxation in a fixed cell, 4 runs (16 k-points, spin-polarised): from 2.9 min (80 atoms, 7 steps) to 9.9 min (79 atoms, 9 steps) on 16 vCPUs (AMD EPYC), summing to 23 min.", "r²SCAN+U single point, 5 runs (spin-polarised): from 12 s (20 atoms, 64 k-points) to 13 min (79 atoms, 144 k-points) on 16 vCPUs (AMD EPYC), summing to 40 min.", "r²SCAN+U single point, with its SCF unconverged, 2 runs (79 atoms, 144 k-points, spin-polarised): 90 min to 2.0 h each on 32 vCPUs.", "r²SCAN+U single point, out of memory (79 atoms, 144 k-points, spin-polarised): 21 s on 32 vCPUs (AMD EPYC).", "Together these used 128 vCPU-hours.", "Its runs, timed or not, include those on the perfect crystal, but not any shared ones behind its element's energy."]}}